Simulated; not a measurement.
{"formula": "La4Au2N", "space_group": "I4/mmm", "property": "electric field gradients and quadrupole couplings", "method": {"name": "r²SCAN", "program": "dft", "known_error": "These runs use's own PAW data, which differ from the ground state's."}, "notes": ["The gradients are for atoms at rest. Vzz is the tensor's principal value of largest size. A coupling is the size of eQVzz/h, for the isotope's tabulated quadrupole moment Q (Stone, IAEA, INDC(NDS)-0833, 2021). A site's number counts its element's sites in the structure's order.", "Spin–orbit coupling is left out, which can move the gradients at and beside Au. In our tests it moved some heavy elements' by next to nothing, and Bi's in Bi₂Se₃ by over half."], "caution": "Some of these results are doubtful; see the notes after them.", "values": {"sites": {"La1": {"Vzz_1e21_V_per_m2": -27.4, "asymmetry": 0.09, "isotope": "139La", "quadrupole_coupling_size_MHz": 137, "highest_NQR_line_MHz": 29.2}, "La2": {"Vzz_1e21_V_per_m2": -11.6, "asymmetry": 0.0, "isotope": "139La", "quadrupole_coupling_size_MHz": 57.7, "highest_NQR_line_MHz": 12.4}, "Au": {"Vzz_1e21_V_per_m2": 38.8, "asymmetry": 0.0, "Vzz_axis": "along c (towards a neighbouring La)", "isotope": "197Au", "quadrupole_coupling_size_MHz": 514, "highest_NQR_line_MHz": 257}, "N": {"Vzz_1e21_V_per_m2": 2.17, "asymmetry": 0.0, "isotope": "14N", "quadrupole_coupling_size_MHz": 1.07, "highest_NQR_line_MHz": 0.803}}}, "structure": {"cell": {"a": 5.077, "c": 14.956}, "sites": [["La", "4c", 0, 0.5, 0], ["La", "4e", 0, 0, 0.1769], ["Au", "4e", 0, 0, 0.3721], ["N", "2a", 0, 0, 0]], "relaxed_in": "r²SCAN", "starting_structure": "a calculated one from the Alexandria database"}, "ground_state": {"method": "r²SCAN", "program": "dft", "energy_above_hull_meV_per_atom": 56, "magnetic_order": "none"}, "notes_on_the_results": {"notes": ["By Löwdin's projections in the DFT code, Au's d orbitals hold 9.55 electrons, and dxy + dx²−y² − (dxz + dyz)/2 − dz² is +0.03, with z along the axis of Vzz. These counts move charge from anions to cations, so they compare only between sites with like neighbours, and to about 0.03 electron. A positive imbalance makes Vzz more positive, but uneven p orbitals, which aren't counted, often outweigh it.", "The gradient at Au is less sure than the known error says. Those of linear gold(I) were 11 to 38% too small, and those of square-planar gold(III) up to 1.9 mm/s off, most of all where the measured one is near zero.", "At La1, La2 and N, a coarser mesh of k-points may change the gradient by up to a quarter, or by 0.04 × 10²¹ V/m² where it is small."]}, "run_times": {"this_property": ["r²SCAN single point with electric field gradients (7 atoms, 2,048 k-points): 98 s on 4 vCPUs (Intel Xeon).", "r²SCAN single point with electric field gradients on a coarser k-mesh as a check (7 atoms, 972 k-points): 24 s on 4 vCPUs (Intel Xeon).", "r²SCAN single point (7 atoms, 512 k-points): 14 s on 4 vCPUs (AMD EPYC).", "Together these used 9.1 vCPU-minutes."]}}